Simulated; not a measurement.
{"material": "amorphous SiO₂/largely crystalline HfO₂ with an oxide layer of 50% Be and 50% Mg, at 10.9×10¹⁴ cations/cm²", "family": "thinner and thicker dipole layers between amorphous silica and largely crystalline hafnia", "design": {"dopant": "Be", "codopant": "Mg", "share": 50, "cations": 12}, "added_cations_1e14_per_cm2": {"Be": 5.44, "Mg": 5.44}, "method": "Learned potentials made this structure. NEP89 quenched the two films, and PET-MAD relaxed them, and then, with every mass set to 25 u, melted the middle of the stack at 5000 K, held it at 3200 K for 4.5 ps, cooled it to 1400 K in 9 ps and then to 100 K, and relaxed it. r²SCAN at 500 eV (PAW, Γ point, dipole correction) then relaxed it for up to 12 steps, towards 0.12 eV/Å. Atoms tagged 0 stayed where the potentials put them, and those tagged 2 moved as one body. The undoped stacks' and crystalline oxides' values were calculated beforehand in the DFT code, with the same PAW files. A threshold shift is the vacuum step of a blank, which is the same stack with a layer of HfO₂, less this stack's. The blank's layer has as many cations as this one. What HSE06 adds to the blank is taken from a blank with eight. No cell was tested for whether bonds still join the silica to the hafnia.", "check_against_measurements": "At this dose the method failed its check. With La, Al and Y, mean shifts from the blank were 0.37 V off, where predicting no shift gives 0.29, though the three came out in the measured order. From the stack with no layer, which wasn't the check's zero, they were 0.20 V off. The measured values were interpolated or scaled from other doses, and the other elements and quantities are unchecked at this one. No measured shift was compared for Be. Measured with Mg alone, in other stacks: −0.2 V (Ritzenthaler et al., ICICDT 2015) and −0.5 V (Sato et al., VLSI Symposium 2008), both at unknown doses.", "limits": "There is no silicon channel, gate metal or fixed charge, and the layer was put at the interface by hand. The potentials have no explicit long-range electrostatics. PET-MAD's energies favour large dipoles more than r²SCAN's do, so it probably exaggerates differences between layers. The slab's free faces can set its gap. The melt's height is fixed by an assumed volume for each oxide, which the added thickness mostly repeats.", "note": "This is one small glass. Its step scatters from glass to glass by 0.6 to 1.2 V, depending on the layer, so only the mean of many is a prediction. A state's shares are as the DFT code divides it among the atoms, and another division would give other shares.", "zero_of_the_shifts": "The blank only adds HfO₂ to HfO₂, which should shift nothing, yet its vacuum step lies 0.41 ± 0.05 V from that of the stack with no layer, for an unknown cause. So the zero of these shifts is unsure by about that much, and those from the blank were mostly more negative than the measured ones. This layer's mean shift is negative from the blank and positive from the stack with no layer, so the calculation doesn't show which way it moves a threshold.", "threshold_shift_of_all_cells_V": {"mean": -0.399, "standard_error": 0.084, "cells": 128, "mean_from_the_stack_with_no_layer": 0.011}, "r2SCAN": {"vacuum_step_hafnia_less_silica_eV": -1.477, "slab_gap_eV": 3.812, "highest_filled_state_shares": {"Si": 0.04, "O": 0.95, "Hf": 0.0, "Mg": 0.01, "Be": 0.0}, "lowest_empty_state_shares": {"Si": 0.0, "O": 0.39, "Hf": 0.6, "Mg": 0.0, "Be": 0.0}, "threshold_shift_V": -0.128, "largest_force_left_eV_per_angstrom": 0.084, "dopants": {"Be": {"effective_coordination_number": 3.52, "oxygen_bond_angstrom": 1.597, "share_of_its_oxygens_on_Si": 0.58, "share_of_its_oxygens_on_Hf": 0.47}, "Mg": {"effective_coordination_number": 4.65, "oxygen_bond_angstrom": 2.057, "share_of_its_oxygens_on_Si": 0.68, "share_of_its_oxygens_on_Hf": 0.32}}, "Si_O_Si_bridges": 39, "oxygens_on_one_Si": 19, "O_O_bonds": 0}, "structure_from_the_learned_potentials": {"cell_angstrom": [10.5, 10.5, 28.0], "elements": "Si Si Si O Si O Si O O O O Si Si Si Si O O Si O Si Si O O Si O Si O O Si O O Si O Si O Si Si O Si Si Si O O O O O O O O Si O O O O Si O O O O O O O O O O O O O O O O O O Hf Hf O O O O O O O O O Hf O O O O O O O O Hf O O O Hf O Hf O O Hf O Hf Hf Hf O O O Hf O O Hf Hf O O Hf O O Hf Hf O O O Hf Hf O O Hf Hf O Hf O O O O Hf Hf O O Hf O O Mg O Be O O Mg Mg O Be O O Mg O O O Be Mg O O O Be Be Be Mg", "tags": "101111000111011101011101101001101000010001110000010101001001000001010111211112112111222122212111221211221122222222112222112121111211212112121221111111111111111111111111", "positions_angstrom": [[2.998, 9.782, 10.733], [4.583, 10.281, 6.115], [4.343, 7.115, 10.347], [1.546, 9.145, 10.432], [5.659, 0.259, 15.161], [8.285, 3.864, 10.107], [7.96, 3.932, 8.5], [3.571, 0.845, 5.357], [2.392, 4.998, 7.619], [3.234, 2.584, 14.183], [5.798, 6.857, 9.67], [7.276, 8.144, 14.423], [2.43, 1.911, 5.874], [2.898, 1.406, 15.233], [4.857, 2.8, 10.644], [3.078, 0.616, 9.855], [4.439, 0.126, 7.718], [2.57, 3.167, 12.754], [9.932, 1.533, 7.373], [8.638, 5.056, 11.131], [6.703, 0.597, 12.059], [4.176, 8.749, 10.274], [4.771, 2.489, 8.895], [0.296, 9.266, 11.44], [5.731, 1.511, 11.156], [3.667, 1.329, 8.519], [3.175, 6.322, 9.643], [2.744, 3.464, 5.446], [8.448, 7.494, 6.672], [1.522, 0.55, 14.884], [3.203, 9.765, 12.371], [3.612, 7.319, 6.402], [4.371, 6.785, 11.901], [7.721, 10.218, 5.933], [0.664, 5.128, 5.753], [2.115, 6.365, 8.45], [6.062, 6.389, 8.14], [6.802, 9.612, 11.388], [2.249, 4.91, 5.994], [8.604, 1.15, 8.227], [9.87, 1.815, 5.769], [5.469, 4.189, 11.076], [9.648, 8.441, 10.598], [8.671, 6.339, 10.088], [9.361, 3.34, 5.432], [0.924, 1.578, 5.304], [7.606, 2.42, 8.042], [9.434, 7.773, 7.95], [8.337, 8.736, 5.631], [9.81, 7.274, 9.413], [4.711, 6.505, 7.28], [3.981, 0.191, 14.927], [7.852, 10.403, 7.546], [5.905, 0.17, 13.443], [9.651, 4.77, 6.176], [9.295, 4.494, 7.748], [0.706, 6.507, 9.248], [6.132, 10.405, 5.588], [3.072, 6.178, 5.346], [8.602, 8.558, 13.58], [4.128, 8.732, 5.816], [7.008, 7.414, 7.365], [8.808, 6.131, 5.841], [6.715, 4.896, 8.13], [2.352, 7.602, 7.412], [10.365, 0.254, 11.836], [8.712, 0.802, 5.19], [0.612, 8.47, 12.817], [2.51, 1.845, 7.501], [8.995, 0.809, 9.693], [6.413, 1.658, 15.452], [9.851, 4.813, 12.141], [8.926, 1.684, 22.737], [6.137, 8.474, 17.352], [9.149, 10.499, 18.587], [2.522, 4.8, 12.673], [2.221, 9.775, 18.291], [8.896, 3.435, 20.782], [1.737, 3.674, 18.36], [9.761, 6.333, 14.248], [1.241, 8.67, 22.81], [5.087, 8.824, 19.064], [9.774, 5.171, 19.027], [1.897, 6.641, 17.699], [5.05, 5.172, 21.267], [8.929, 8.676, 22.746], [8.893, 10.423, 20.79], [4.143, 4.439, 16.793], [6.17, 3.425, 20.97], [3.68, 1.676, 22.749], [8.899, 6.934, 20.781], [4.637, 1.764, 19.098], [0.926, 6.928, 20.981], [3.67, 3.436, 18.505], [5.025, 4.861, 19.122], [7.611, 7.084, 15.618], [3.682, 8.667, 22.737], [7.64, 6.925, 22.363], [10.218, 1.74, 19.201], [10.306, 5.18, 21.268], [7.435, 3.986, 17.298], [4.492, 5.524, 14.174], [7.634, 3.43, 22.363], [3.647, 6.906, 20.789], [8.873, 7.086, 18.698], [3.335, 6.218, 15.604], [10.306, 8.675, 21.28], [3.64, 10.429, 20.792], [3.641, 3.416, 20.783], [3.68, 5.163, 22.743], [10.306, 1.678, 21.275], [1.239, 1.678, 22.805], [1.236, 5.178, 22.801], [7.637, 10.427, 22.371], [5.892, 5.274, 17.403], [9.985, 3.275, 16.99], [0.918, 3.428, 20.984], [2.391, 10.423, 22.38], [6.49, 8.673, 22.794], [0.919, 10.425, 20.997], [8.818, 3.251, 18.654], [8.189, 2.523, 15.731], [6.485, 5.176, 22.792], [2.857, 1.77, 16.841], [8.926, 5.184, 22.733], [0.75, 5.076, 17.285], [2.177, 9.066, 14.156], [2.756, 8.358, 15.964], [8.039, 1.506, 17.88], [2.389, 6.92, 22.374], [1.185, 8.49, 17.25], [2.632, 7.144, 13.839], [5.049, 1.677, 21.272], [10.25, 8.602, 19.071], [6.487, 1.683, 22.796], [0.023, 0.042, 17.131], [6.982, 6.692, 18.349], [5.058, 8.671, 21.27], [4.001, 10.431, 18.558], [6.165, 10.426, 20.986], [7.977, 8.968, 18.017], [2.39, 3.424, 22.371], [6.172, 6.922, 20.972], [5.018, 6.958, 16.624], [7.806, 7.964, 11.754], [5.244, 10.307, 16.959], [9.072, 6.594, 15.601], [9.421, 1.123, 15.012], [6.589, 9.322, 15.369], [5.11, 8.962, 12.389], [5.721, 5.414, 12.596], [0.287, 8.862, 15.236], [10.042, 8.003, 13.958], [1.573, 5.066, 15.494], [9.854, 6.708, 16.936], [0.959, 1.871, 17.598], [1.002, 2.844, 12.98], [7.64, 5.652, 12.309], [6.258, 7.681, 13.292], [3.421, 6.035, 13.009], [9.992, 1.706, 13.233], [8.151, 1.319, 12.254], [8.507, 3.908, 14.398], [3.4, 2.634, 11.46], [10.499, 0.074, 15.52], [8.812, 5.159, 13.458], [9.09, 0.817, 11.126], [0.763, 4.925, 13.577]]}, "structure_after_r2SCAN": {"cell_angstrom": [10.5, 10.5, 28.0], "elements": "Si Si Si O Si O Si O O O O Si Si Si Si O O Si O Si Si O O Si O Si O O Si O O Si O Si O Si Si O Si Si Si O O O O O O O O Si O O O O Si O O O O O O O O O O O O O O O O O O Hf Hf O O O O O O O O O Hf O O O O O O O O Hf O O O Hf O Hf O O Hf O Hf Hf Hf O O O Hf O O Hf Hf O O Hf O O Hf Hf O O O Hf Hf O O Hf Hf O Hf O O O O Hf Hf O O Hf O O Mg O Be O O Mg Mg O Be O O Mg O O O Be Mg O O O Be Be Be Mg", "tags": "101111000111011101011101101001101000010001110000010101001001000001010111211112112111222122212111221211221122222222112222112121111211212112121221111111111111111111111111", "positions_angstrom": [[3.13, 9.771, 10.67], [4.583, 10.281, 6.115], [4.386, 7.135, 10.315], [1.703, 9.1, 10.349], [5.964, 0.216, 15.034], [8.364, 3.893, 10.078], [7.96, 3.932, 8.5], [3.571, 0.845, 5.357], [2.392, 4.998, 7.619], [3.512, 2.563, 14.14], [5.839, 6.845, 9.666], [7.529, 8.052, 14.24], [2.43, 1.911, 5.874], [3.223, 1.348, 15.155], [4.974, 2.836, 10.583], [3.108, 0.638, 9.86], [4.439, 0.126, 7.718], [2.807, 3.15, 12.741], [9.932, 1.533, 7.373], [8.782, 5.027, 11.132], [6.917, 0.669, 11.937], [4.308, 8.773, 10.162], [4.771, 2.489, 8.895], [0.47, 9.296, 11.361], [5.963, 1.627, 11.077], [3.667, 1.329, 8.519], [3.176, 6.37, 9.65], [2.744, 3.464, 5.446], [8.448, 7.494, 6.672], [1.841, 0.505, 14.821], [3.39, 9.747, 12.293], [3.612, 7.319, 6.402], [4.461, 6.874, 11.876], [7.721, 10.218, 5.933], [0.664, 5.128, 5.753], [2.115, 6.365, 8.45], [6.062, 6.389, 8.14], [6.986, 9.706, 11.22], [2.249, 4.91, 5.994], [8.604, 1.15, 8.227], [9.87, 1.815, 5.769], [5.514, 4.271, 10.955], [9.789, 8.528, 10.512], [8.707, 6.433, 10.22], [9.361, 3.34, 5.432], [0.924, 1.578, 5.304], [7.606, 2.42, 8.042], [9.434, 7.773, 7.95], [8.337, 8.736, 5.631], [9.845, 7.287, 9.405], [4.711, 6.505, 7.28], [4.297, 0.156, 14.819], [7.852, 10.403, 7.546], [6.157, 0.166, 13.315], [9.651, 4.77, 6.176], [9.295, 4.494, 7.748], [0.7, 6.464, 9.236], [6.132, 10.405, 5.588], [3.072, 6.178, 5.346], [8.865, 8.512, 13.448], [4.128, 8.732, 5.816], [7.008, 7.414, 7.365], [8.808, 6.131, 5.841], [6.715, 4.896, 8.13], [2.352, 7.602, 7.412], [10.587, 0.296, 11.758], [8.712, 0.802, 5.19], [0.822, 8.463, 12.701], [2.51, 1.845, 7.501], [9.037, 0.798, 9.677], [6.753, 1.602, 15.319], [10.107, 4.818, 12.0], [9.357, 1.694, 22.597], [6.506, 8.461, 17.218], [9.534, 10.486, 18.463], [2.806, 4.772, 12.615], [2.624, 9.735, 18.232], [9.327, 3.444, 20.643], [2.144, 3.674, 18.236], [10.035, 6.282, 14.135], [1.672, 8.68, 22.671], [5.506, 8.865, 18.933], [10.171, 5.164, 18.921], [2.244, 6.634, 17.535], [5.481, 5.182, 21.127], [9.36, 8.686, 22.607], [9.324, 10.433, 20.651], [4.515, 4.427, 16.674], [6.601, 3.435, 20.831], [4.111, 1.686, 22.609], [9.33, 6.944, 20.641], [5.062, 1.772, 18.965], [1.357, 6.938, 20.842], [4.076, 3.438, 18.387], [5.443, 4.863, 18.98], [7.86, 6.983, 15.436], [4.112, 8.677, 22.597], [8.071, 6.935, 22.223], [10.598, 1.742, 19.072], [10.737, 5.19, 21.128], [7.811, 3.978, 17.162], [4.753, 5.626, 14.101], [8.065, 3.439, 22.223], [4.078, 6.915, 20.649], [9.24, 7.08, 18.56], [3.602, 6.252, 15.561], [10.737, 8.685, 21.14], [4.071, 10.439, 20.652], [4.072, 3.426, 20.643], [4.11, 5.173, 22.603], [10.738, 1.687, 21.135], [1.67, 1.688, 22.665], [1.668, 5.188, 22.661], [8.068, 10.437, 22.231], [6.257, 5.284, 17.236], [10.366, 3.255, 16.889], [1.349, 3.437, 20.845], [2.822, 10.433, 22.24], [6.922, 8.683, 22.655], [1.35, 10.435, 20.857], [9.193, 3.263, 18.534], [8.518, 2.429, 15.671], [6.916, 5.186, 22.652], [3.242, 1.69, 16.773], [9.358, 5.194, 22.594], [1.092, 5.039, 17.17], [2.401, 9.029, 14.047], [3.098, 8.402, 15.845], [8.424, 1.496, 17.761], [2.82, 6.929, 22.234], [1.567, 8.521, 17.158], [2.725, 7.069, 13.822], [5.48, 1.687, 21.133], [10.635, 8.588, 18.934], [6.918, 1.692, 22.656], [0.427, 0.026, 17.037], [7.359, 6.691, 18.197], [5.488, 8.681, 21.13], [4.395, 10.453, 18.412], [6.596, 10.436, 20.846], [8.372, 8.963, 17.846], [2.821, 3.433, 22.232], [6.603, 6.932, 20.832], [5.324, 6.97, 16.552], [8.027, 8.118, 11.577], [5.629, 10.303, 16.814], [9.344, 6.528, 15.476], [9.718, 1.026, 14.948], [6.831, 9.224, 15.182], [5.346, 9.002, 12.241], [5.89, 5.462, 12.473], [0.563, 8.826, 15.144], [10.296, 7.958, 13.844], [1.905, 4.996, 15.404], [10.132, 6.612, 16.797], [1.338, 1.878, 17.48], [1.242, 2.866, 12.983], [7.821, 5.351, 12.409], [6.558, 7.656, 13.031], [3.61, 6.05, 12.984], [10.143, 1.855, 13.197], [8.366, 1.366, 12.201], [9.011, 3.713, 14.276], [3.582, 2.566, 11.448], [10.833, 0.032, 15.424], [9.099, 5.016, 13.386], [9.304, 0.856, 11.085], [1.041, 4.966, 13.485]]}, "run_times": ["melt and quench of 2 cells with the learned potential PET-MAD, 64 runs (168 atoms): 2,767 to 6,503 s each on 4 vCPUs (AMD EPYC, Intel Xeon).", "r²SCAN relaxation, 128 runs (168 atoms): 121 to 727 s each on 16 vCPUs (AMD EPYC, Intel Xeon).", "HSE06 single point, 4 runs (168 atoms): 395 to 955 s each on 16 vCPUs (AMD EPYC, Intel Xeon)."]}